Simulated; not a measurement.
{"formula": "LaNiBi2", "space_group": "P4/nmm", "property": "Bader charges", "method": {"name": "r²SCAN+rVV10, with Bader's analysis of the density", "program": "our DFT code", "known_error": "In our tests on over 100 crystals, our DFT code's and VASP's mean charges of an element differed by 0.01 e in the median, and by about 0.3 e at most, in perchlorates, where our DFT code's match a calculation with all the electrons."}, "notes": ["A Bader charge is not an oxidation state: in a salt it's usually smaller, and in an alloy it also counts how the atoms share the space.", "Our own script averages the atoms' charges, and gives any maximum of the density on a bond between two like atoms of a non-metal or metalloid to those atoms.", "Electrons between the atoms, as in an electride, count as an atom's unless the density has a maximum there.", "The values leave out spin–orbit coupling."], "values": {"mean_charges_e": {"La": 1.46, "Ni": -0.36, "Bi": -0.55}, "mean_basin_volumes_Å3": {"La": 23.1, "Ni": 15.4, "Bi": 32.5}}, "structure": {"origin_choice": 2, "cell": {"a": 4.564, "c": 9.932}, "sites": [["La", "2c", 0.25, 0.25, 0.2319], ["Ni", "2a", 0.75, 0.25, 0], ["Bi", "2b", 0.75, 0.25, 0.5], ["Bi", "2c", 0.25, 0.25, 0.8673]], "relaxed_in": "r²SCAN+rVV10", "starting_structure": "a calculated one from the Open Quantum Materials Database"}, "ground_state": {"method": "r²SCAN+rVV10", "program": "our DFT code", "energy_above_hull_meV_per_atom": 25, "magnetic_order": "none"}, "run_times": {"this_property": ["Our DFT code, r²SCAN+rVV10 single point with Bader charges (8 atoms, 432 k-points): 32 s on 4 vCPUs (AMD EPYC)."]}}